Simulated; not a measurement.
{"formula": "Cu4ZrSe4", "space_group": "I-42m", "property": "effective masses", "method": {"name": "r²SCAN without spin–orbit coupling or phonons, as the bare bands' conductivity masses, averaged over each edge's carriers at 300 K", "program": "The DFT code and BoltzTraP2 26.3.1", "known_error": "In our tests against HSE06 with spin–orbit coupling, r²SCAN's mean masses were 8% off for the electrons of 12 semiconductors and 13% off for the holes of nine, which were mostly too light."}, "notes": ["A carrier's mass is the harmonic mean over directions.", "The distance to the next band is the least at one k-point, among the states within 0.1 eV of the edge.", "Spin–orbit coupling splits a degenerate valence top, and can make the holes' density-of-states mass lighter.", "The remaining notes are on the crystal's structure and ground state.", "r²SCAN puts Cu's and Ag's filled d levels too high, so such a compound's gap is typically 0.6 to 1.1 eV too narrow, and can close."], "structure": {"cell": {"a": 5.722, "c": 11.45}, "sites": [["Cu", "4c", 0, 0.5, 0], ["Cu", "4e", 0, 0, 0.2463], ["Zr", "2a", 0, 0, 0], ["Se", "8i", 0.2439, 0.2439, 0.3722]], "relaxed_in": "r²SCAN", "starting_structure": "a calculated one from the Alexandria database"}, "values": {"electron_mass_mₑ": 0.52, "electron_masses_by_direction_mₑ": {"in the ab plane": 0.36, "along c": 6.2}, "electron_density_of_states_mass_mₑ": 0.84, "effective_density_of_conduction_states_at_300_K_per_cm3": 1.9e+19, "conduction_bottom_at": "Γ", "distance_to_the_next_conduction_band_eV": 0.35, "hole_mass_mₑ": 1.5, "hole_masses_by_direction_mₑ": {"in the ab plane": 1.4, "along c": 1.9}, "hole_density_of_states_mass_mₑ": 3.1, "effective_density_of_valence_states_at_300_K_per_cm3": 1.4e+20, "valence_top_at": "Γ", "distance_to_the_next_valence_band_eV": 0.0}, "ground_state": {"method": "r²SCAN", "program": "dft", "energy_above_hull_meV_per_atom": 53, "magnetic_order": "none"}, "notes_on_the_results": {"notes": ["Two bands meet at the valence top."]}, "run_times": {"this_property": ["r²SCAN single point with band energies (9 atoms, 75 k-points, bands at 30 k-points): 24 s on 4 vCPUs (AMD EPYC).", "r²SCAN single point with band energies, 5 runs (9 atoms, 75 k-points): from 13 s (bands at 180 k-points) to 30 s (bands at 320 k-points) on 16 vCPUs (AMD EPYC), summing to 1.8 min.", "BoltzTraP2, band interpolation and Boltzmann transport (9 atoms, 6 bands, 596 irreducible k-points): 13 s on 4 vCPUs (AMD EPYC).", "Together these used 30 vCPU-minutes."]}}